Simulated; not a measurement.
{"film": "amorphous Ga–Zn oxide (Ga:Zn = 1:2)", "defect": "an oxygen vacancy", "method": "Plane-wave PAW DFT in VASP 6.6.1, with the potentials In_d, Ga_d_GW, Zn, O and H, at 450 eV, in a periodic amorphous cell of about 72 metal atoms, made self-consistent at the one k-point (¼, ¼, ¼). Each run begins with a rough one in PBEsol, which in a charged cell gives a BRMIX warning, as it starts from neutral atoms. Every run is a single point at a structure that r²SCAN relaxed in our DFT code, in a cell that a learned potential had quenched. A defect's structure is a minimum from a search about one site. It needn't be the lowest there, nor its charge the stable one. The cell has one defect for about 100 O, and a uniform background cancels any charge. Its O are matched to the perfect film's by the least movement, which also names any vacant site, and a distance from the defect is from the nearest of that site and its H. r²SCAN and LAK are meta-GGAs, and HSE06 is a screened hybrid. A shift is a core electron's binding energy, as XPS sees it, less its element's mean in the perfect cell. An initial-state shift has no hole, and is that of the depth of r²SCAN's 1s level, for the metals too. A shift with the hole comes from the cost in total energy of taking an electron from one atom's O 1s, In 3d, Ga 2p or Zn 2p shell and out of the cell, while the valence electrons relax, without spin, and the atoms and the other core electrons are held. That cost less the 1s level's depth is set against its mean over eight O, or two atoms of that metal, drawn at random from the perfect cell, and the difference is added to the initial-state shift. A defect's cell is aligned with the perfect one on the levels of the half of the atoms that lie furthest from the defect. The atoms described are any hydroxyl's O, the nearest metal to any H on metal and, where electrons are trapped, the nearby metal or pair of metals whose spheres gain most s electrons in r²SCAN. Beside an H, those must also match the metals that hold the electrons in our DFT code. If that leaves no O or no metal, the most changed one is added, which is that within 4 Å whose 1s level the defect moves most, up or down. In, Ga and Zn count as bonded to O within 2.65, 2.35 and 2.5 Å, and to H within 2.45, 2.2 and 2.25, and H to O within 1.3.", "film's_making": "The film is modelled by 7 cubic, periodic and stoichiometric cells of 156 atoms, with no surface and no hydrogen of their own. A learned potential cooled each from a melt, at 30 K/ps from 1,900 to 700 K, at no pressure. Most compositions were cooled more slowly, but those like this one then tend to crystallise. 1 more of this film's cells was dropped for beginning to crystallise. r²SCAN relaxed the cells to zero pressure, though a cube keeps a shear stress of about 1 GPa, and aged them: it put a vacancy (neutral, and +2) or a proton at each O, or a hydride beside each metal atom, relaxed, undid that and relaxed again, and kept any form that was over 0.04 eV lower with no O–O or metal–metal bond. A wider search can still find lower ones. A sputtered or ALD film isn't made so, and its structure may differ.", "known_errors": "An initial-state shift can have the wrong sign beside a defect: in our first 450 or so defects, r²SCAN's hole added 0.4 to 1.0 eV at a hydroxyl, and took 0.3 to 1.0 eV from a metal with trapped electrons, 0.2 ± 0.1 from a hydride's metal and 0.1 ± 0.2 from an O beside a vacancy. Beside a charged defect that was alone, with no free carriers, the shifts would be roughly 0.2 eV higher for each positive charge and lower for each negative one, which can be 100% of them, and that isn't added. The few drawn atoms leave the zero of the shifts with a hole unsure by about 0.04 eV, or 8% of a shift of 0.5 eV. In five defects' cells, a cutoff of 600 eV or four k-points moved r²SCAN's shifts by at most 0.01 eV, or 2% of their mean size. Between gases, such shifts were within about 5% of those of PySCF with all electrons, though each metal had only two or three gases. No larger cell was tried, and no second code has repeated a film.", "lab_check": "Against hydroxyls' measured O 1s shifts in eight crystalline hydroxides and oxyhydroxides, r²SCAN's were 14% (0.16 eV) off on average, mostly too small, which passes our bar of 25%. LAK's and HSE06's were 12% off. In amorphous InGaZnO₄, ZnGa₂O₄ and ZnAl₂O₄, seven separations of O 1s from a metal's line, less the same in that metal's own oxide, were 92% (0.23 eV) off in r²SCAN, which misses that bar, though the sources themselves scatter by 0.1 to 0.3 eV. The shifts of metal–metal bonds in GaSe and InSe had the right sign and were 33% too small, but are too few for a test. No shift at a vacancy or a hydride was checked.", "series": "XPS shifts: oxygen vacancies in amorphous Ga–Zn oxide (Ga:Zn = 1:2)", "cell": {"name": "cell 4, site 75", "atoms_with_no_defect": "Ga24 Zn48 O84", "side_Å": 12.56, "film's_density_g/cm³": 5.14}, "charge": "0", "metals_about_the_vacant_site_in_the_perfect_film": "Ga3", "atoms_within_4_Å_of_the_defect_or_described_below,_by_their_numbers_in_this_cell,_xyz_in_Å": "the vacant site: 0.00 0.00 0.00; Ga 6: 0.24 0.40 1.35; Ga 3: 0.60 1.34 -0.91; O 89: -1.64 0.13 1.18; Ga 10: -2.25 -0.85 -0.24; O 142: 0.52 -1.12 2.34; O 79: 1.17 0.62 -2.53; O 74: -0.93 2.35 -1.59; O 72: -2.40 -0.16 -1.98; O 139: 0.85 1.77 2.54; O 114: 1.51 2.87 -0.18; O 130: -2.06 -2.57 -0.76; O 87: 1.33 -3.10 -0.24; Zn 51: 1.49 -2.61 1.66; Zn 45: -0.35 -3.52 -1.08; Zn 56: 2.39 2.42 1.55; Zn 57: 0.15 -0.69 -3.70; Ga 18: -3.34 0.80 1.60; Zn 35: -2.55 2.98 -0.49; Zn 58: -1.87 1.41 -3.20; O 75: -0.58 -2.41 -3.13", "about_this_form": ["The film doesn't go back once this defect is undone, so its changes include a lasting rearrangement."], "atoms": [{"line": "O 1s of atom 139", "is": "the most changed O within 4 Å", "neighbours_(and_how_many_O_each_metal_has)": "Ga at 1.85 Å (4 O), Ga at 1.91 Å (3 O), Zn at 1.94 Å (4 O)", "from_the_defect_Å": 3.21, "in_the_perfect_film": "Ga at 1.84 Å (4 O), Ga at 1.88 Å (4 O), Zn at 1.95 Å (4 O)", "moved_from_there_Å": 0.18, "initial-state_shift_in_r²SCAN_eV": 0.01, "of_which_the_change_from_the_perfect_film_eV": -0.52, "shift_with_the_hole_eV": {"r²SCAN": 0.03, "LAK": 0.04, "HSE06": 0.04}}, {"line": "Ga 2p of atom 3", "is": "a metal with a share of the trapped electrons", "neighbours": "O at 1.86, 1.92 and 1.96 Å; nearest metal Ga at 2.48 Å", "from_the_defect_Å": 1.73, "in_the_perfect_film": "O at 1.80, 1.84, 1.87 and 1.88 Å; nearest metal Zn at 3.14 Å", "moved_from_there_Å": 0.21, "s_electrons_gained_in_r²SCAN": 0.09, "initial-state_shift_in_r²SCAN_eV": 0.29, "of_which_the_change_from_the_perfect_film_eV": 0.06, "shift_with_the_hole_eV": {"r²SCAN": -0.03, "LAK": -0.08, "HSE06": -0.04}}, {"line": "Ga 2p of atom 6", "is": "a metal with a share of the trapped electrons", "neighbours": "O at 1.83, 1.90 and 1.91 Å; nearest metal Ga at 2.48 Å", "from_the_defect_Å": 1.43, "in_the_perfect_film": "O at 1.82, 1.84, 1.84 and 1.90 Å; nearest metal Ga at 2.93 Å", "moved_from_there_Å": 0.64, "s_electrons_gained_in_r²SCAN": 0.08, "initial-state_shift_in_r²SCAN_eV": 0.14, "of_which_the_change_from_the_perfect_film_eV": -0.17, "shift_with_the_hole_eV": {"r²SCAN": -0.15, "LAK": -0.22, "HSE06": -0.16}}], "other_atoms_within_4_Å": {"columns": "the atom (and its neighbours), its distance from the defect in Å, its initial-state shift in r²SCAN, and the change in that from the perfect film, in eV", "rows": ["O 89 (Ga3) 2.02 0.40 0.26", "Ga 10 (4 O, was 5 O) 2.42 0.41 -0.03", "O 142 (GaZn2, was GaZn3) 2.65 -0.31 -0.32", "O 79 (Ga2Zn) 2.85 -0.07 -0.04", "O 74 (Ga2Zn2) 2.99 0.28 -0.07", "O 72 (GaZn3) 3.12 0.13 0.12", "O 114 (GaZn3) 3.25 0.16 -0.48", "O 130 (GaZn3) 3.38 0.28 0.09", "O 87 (GaZn2) 3.38 -0.20 -0.29", "Zn 51 (4 O) 3.43 -0.09 -0.34", "Zn 45 (5 O, was 4 O) 3.69 -0.17 -0.26", "Zn 56 (4 O) 3.74 -0.27 -0.28", "Zn 57 (4 O) 3.77 -0.31 -0.04", "Ga 18 (4 O) 3.79 -0.06 -0.03", "Zn 35 (4 O) 3.95 0.11 -0.07", "Zn 58 (5 O) 3.97 0.10 0.04", "O 75 (GaZn3) 3.99 0.10 -0.22"]}, "initial-state_shifts_in_r²SCAN_of_the_cell's_83_O": {"mean_change_from_the_perfect_film_of_the_10_within_4_Å_eV": -0.15, "greatest_eV": {"here": 0.6, "at_the_same_sites_in_the_perfect_film": 0.81}, "number_over_+0.8_eV": {"here": 0, "at_the_same_sites_in_the_perfect_film": 1}}, "mean_seconds_for_one_hole_on_16_vCPUs,_with_the_last_two_starting_from_r²SCAN's_orbitals": {"the start in PBEsol": 206, "r²SCAN": 267, "LAK": 275, "HSE06": 2242}, "run_times": ["r²SCAN ground state, with core levels and field gradients, in VASP, 2 runs (155 to 156 atoms): 518 to 521 s each on 16 vCPUs (AMD EPYC, Intel Xeon).", "single points with a core hole in r²SCAN, then LAK, then HSE06, in VASP, 3 runs (155 atoms): 2,828 to 3,102 s each on 16 vCPUs (AMD EPYC, Intel Xeon).", "LAK ground state, with core levels and field gradients, in VASP (155 atoms): 450 s on 16 vCPUs (Intel Xeon).", "HSE06 ground state, with core levels and field gradients, in VASP (155 atoms): 2,414 s on 16 vCPUs (Intel Xeon)."]}